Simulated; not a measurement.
{"formula": "C5H12ClNO2", "space_group": "P2_1", "property": "spin–orbit splittings at the band edges", "method": {"name": "r²SCAN with spin–orbit coupling", "program": "dft", "known_error": "In our tests on 11 semiconductors with no atom heavier than tellurium, r²SCAN's split-off energies were typically 5% under the measured ones (in Carrier and Wei, arXiv:cond-mat/0403409), while its gaps are usually too narrow, and its spin splittings have had only one test against measurement (Sakano et al., arXiv:1205.3005)."}, "notes": ["The bands, and so the gap, were made self-consistent with spin–orbit coupling, with no atom moved.", "Coordinates of k are in the reciprocal axes of the conventional cell.", "The remaining notes are on the crystal's structure and ground state.", "In a crystal of molecules, the gap in r²SCAN+rVV10 was typically 35 to 45% narrower than by G₀W₀ in our tests."], "structure": {"cell": {"a": 5.396, "b": 7.031, "c": 9.708, "beta": 92.97}, "sites": [["C", "2a", 0.0794, 0, 0.3307], ["C", "2a", 0.0912, 0.7466, 0.083], ["C", "2a", 0.2912, 0.8636, 0.3109], ["C", "2a", 0.3291, 0.8158, 0.1586], ["C", "2a", 0.4425, 0.9828, 0.084], ["H", "2a", -0.0167, 0.1176, 0.8719], ["H", "2a", 0.0152, 0.7586, 0.6971], ["H", "2a", 0.0534, 0.3556, 0.9171], ["H", "2a", 0.0649, 0.6327, 0.3663], ["H", "2a", 0.1269, 0.7166, -0.0244], ["H", "2a", 0.2469, 0.7218, 0.4942], ["H", "2a", 0.3088, 0.0973, 0.0654], ["H", "2a", 0.3742, 0.5871, 0.3742], ["H", "2a", 0.4628, 0.9245, 0.356], ["H", "2a", 0.5033, 0.9346, -0.0158], ["H", "2a", 0.3991, 0.5415, 0.8558], ["H", "2a", 0.4657, 0.7004, 0.1626], ["O", "2a", 0.1318, 0.1739, 0.2908], ["O", "2a", 0.1169, 0.451, 0.624], ["N", "2a", 0.2394, 0.6885, 0.3905], ["Cl", "2a", 0.2803, 0.9441, 0.6648]], "relaxed_in": "r²SCAN+rVV10", "starting_structure": "a measured one from the Crystallography Open Database"}, "values": {"r²SCAN_gap_without_the_coupling_eV": 5.49, "r²SCAN_gap_with_the_coupling_eV": 5.48, "valence_top_at": "near k = (0.13, 0.1, 0.34)", "conduction_bottom_at": "zone-boundary point k = (0.5, 0, 0)", "valence_spin_splitting_meV": 21, "valence_spin_splitting_coefficient_α_eV_Å": 0.06, "conduction_spin_splitting_meV": 0, "conduction_spin_splitting_coefficient_α_eV_Å": "under 0.05"}, "ground_state": {"method": "r²SCAN+rVV10", "program": "dft", "energy_above_hull_meV_per_atom": 97, "magnetic_order": "none"}, "notes_on_the_results": {"notes": ["Without the coupling, neither edge is a threefold level that lies clear of the other bands, so no split-off energy is given.", "Spins at the valence edge: the band's two branches lie 21 meV apart. The edge lies 0.197 Å⁻¹ from the zone-boundary point k = (0, 0, 0.5), where time reversal makes them meet, and 2.6 meV higher than the band there. Near that point they part by 2αk, with a linear coefficient α of 0.06 eV Å roughly along [1 0 0] and next to nothing across it. The spins keep mostly to one axis, roughly along [3 0 −2]. Their component along it makes up 93% of their squared length, with each direction of k weighted by its splitting squared. Rashba's pattern makes up 41% of the spins' squared length, with the same weights.", "Spins at the conduction edge: the band's two branches lie within 1 meV of each other. Near the zone-boundary point k = (0.5, 0, 0) they have no splitting that is linear in k, or one with a coefficient under 0.05 eV Å.", "The remaining notes are on the crystal's structure and ground state.", "Its volume ends 8% smaller and its cell's c ends 7% shorter than in the measured structure from which it began. The calculation leaves out thermal and zero-point expansion."]}, "run_times": {"this_property": ["r²SCAN single point (42 atoms, 30 k-points): 12 s on 4 vCPUs (Intel Xeon).", "r²SCAN single point (42 atoms, 112 k-points): 16 s on 16 vCPUs (Intel Xeon).", "r²SCAN single point with band energies, 2 runs (42 atoms, 30 k-points): 7 s (bands at 35 k-points) and 25 s (bands at 71 k-points) on 16 vCPUs.", "r²SCAN+SOC single point with band energies (42 atoms, 30 k-points, with a search for the band edges over many further k-points): 98 s on 16 vCPUs (Intel Xeon).", "Together these used 40 vCPU-minutes."]}}